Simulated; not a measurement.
{"formula": "PtGaTaO6", "space_group": "P4_2nm", "property": "second-order optical susceptibility", "method": {"name": "r²SCAN perturbation theory to third order, for the electrons at low frequency with the ions held", "program": "The DFT code, with our own scripts for the figures over directions", "known_error": "In our tests on 17 crystals with gaps over 1.5 eV in r²SCAN, a main entry was typically 15% from the one measured with infrared light and at worst 3 times it, in NaNO₂, and small entries were far rougher."}, "notes": ["The response has local fields but no excitons, and keeps r²SCAN's own gap, which is about 1.5 eV on its k-mesh, though a mesh can miss the band edges.", "d is half of χ⁽²⁾, in Voigt's notation with x, y and z along a, b and c. Symmetry, and Kleinman's at low frequency, gives the entries that aren't listed, and all change sign in the inverted crystal.", "A powder's d is Kurtz and Perry's root mean square over orientations, which ignores phase matching. The largest d is a size, without its sign.", "Miller's ratio is the powder's d over the cube of the mean linear susceptibility.", "The values leave out spin–orbit coupling.", "The remaining notes are on the crystal's structure and ground state.", "In our tests on compounds of Rh, Ir, Pd, Pt or Au with oxygen or a halogen, the gap in r²SCAN was typically 30 to 50% narrower than HSE06's, which may itself be too wide."], "structure": {"cell": {"a": 4.619, "c": 9.177}, "sites": [["Pt", "2a", 0, 0, 0], ["Ga", "2a", 0, 0, 0.3332], ["Ta", "2a", 0, 0, 0.6669], ["O", "4c", 0.1928, 0.1928, 0.169], ["O", "4c", 0.1939, 0.1939, 0.5015], ["O", "4c", 0.1982, 0.1982, 0.829]], "relaxed_in": "r²SCAN", "starting_structure": "a calculated one from the Alexandria database"}, "values": {"powder_d_pm_per_V": 6.83, "largest_d_with_pump_and_harmonic_polarised_alike_pm_per_V": 8.06, "light_polarised_for_that_d": "at θ = 55° from z, at any φ", "d_pm_per_V": {"d31": -6.91, "d33": -0.39}, "refractive_indices_for_light_polarised": {"across c": 2.399, "along c": 2.581}, "miller_ratio_pm_per_V": 0.053}, "ground_state": {"method": "r²SCAN", "program": "dft", "energy_above_hull_meV_per_atom": 27, "magnetic_order": "none"}, "run_times": {"this_property": ["r²SCAN DFPT Raman tensors and χ⁽²⁾ with their ground state (18 atoms, 75 k-points, further k-points of its own for the field's response): 63 s on 16 vCPUs (AMD EPYC)."]}}